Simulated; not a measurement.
{"formula": "MnTeO2", "space_group": "R-3m", "property": "band gap", "method": {"name": "HSE06, without phonons or spin–orbit coupling", "program": "dft", "known_error": "In our tests HSE06 left no gap in two magnets that are measured to have one of about 1 eV or more."}, "notes": ["The calculation keeps the crystal's symmetry, so it could miss a gap that needs orbitals or charges to order, or atoms to pair.", "The remaining notes are on the crystal's structure and ground state.", "r²SCAN+U can choose the wrong magnetic order, or give one to a crystal that really has none."], "caution": "The crystal's structure or ground state is in some doubt; see the notes after the results.", "values": {"band_gap_eV": 0.0, "sizes_of_the_largest_moments_within_atomic_spheres_μB": {"Mn": 4.14}}, "structure": {"cell": {"a": 3.25, "c": 19.064}, "sites": [["Mn", "3a", 0, 0, 0], ["Te", "3b", 0, 0, 0.5], ["O", "6c", 0, 0, 0.3904]], "relaxed_in": "r²SCAN+U (U = 1.7 eV on Mn)", "starting_structure": "a calculated one from the Alexandria database"}, "ground_state": {"method": "r²SCAN+U", "program": "dft", "energy_above_hull_meV_per_atom": 190, "band_gap_eV": 0.0, "band_gap_with_spin_orbit_eV": 0.0, "magnetic_order": "antiferromagnetic", "kind_of_order_is_decided_in_this_method": false}, "notes_on_the_results": {"notes": ["The remaining notes are on the crystal's structure and ground state.", "The magnetic order is undecided, since the lowest states are too close to rank with confidence.", "In its magnetic order, a distortion strains the crystal by up to 0.7%, which is averaged out in the structure that is given.", "The crystal comes out as a metal with its U, which suits insulators: a U favours moments, and an order of charges or orbitals that would open a gap can be missed."]}, "run_times": {"this_property": ["HSE06 single point with band energies, 2 runs (8 atoms, 150 k-points, bands at 7 k-points, spin-polarised): 38 to 45 s each on 16 vCPUs (AMD EPYC).", "PBEsol+U single point, 2 runs (8 atoms, 25 k-points, spin-polarised): 5 s each on 4 vCPUs (AMD EPYC).", "PBEsol+U search for the lowest filling of the orbitals (8 atoms, 25 k-points, spin-polarised, light settings): 4 s on 4 vCPUs (AMD EPYC).", "Together these used 23 vCPU-minutes."]}}